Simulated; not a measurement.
{"formula": "K3Mg2VF9", "space_group": "P-3m1", "property": "effective masses", "method": {"name": "r²SCAN+U without spin–orbit coupling or phonons, as the bare bands' conductivity masses, averaged over each edge's carriers at 300 K", "program": "The DFT code and BoltzTraP2 26.3.1"}, "notes": ["A carrier's mass is the harmonic mean over directions.", "The distance to the next band is the least at one k-point, among the states within 0.1 eV of the edge.", "A density-of-states mass is that of one band with both spins which would hold as many carriers.", "The moments are held in their order, which a real crystal may have lost at 300 K. Another order, even of nearly the same energy, can halve or double a heavy mass.", "Values are capped at 50 mₑ. A heavier mass is only rough, and the interpolation's noise can make it far too light.", "These masses can depend strongly on the U, and with the same U two codes differed by a quarter in one of our tests. Real carriers in such a crystal may hop as small polarons, which are left out.", "The remaining notes are on the crystal's structure and ground state.", "In our tests on five chlorides and bromides, the gap in r²SCAN with a U was up to 1.5 eV too narrow. We have tested no fluoride, whose gap may be several eV too narrow.", "r²SCAN+U can choose the wrong magnetic order, or give one to a crystal that really has none."], "caution": "Some of these results are doubtful; see the notes after them.", "structure": {"cell": {"a": 5.696, "c": 6.987}, "sites": [["K", "1a", 0, 0, 0], ["K", "2d", "1/3", "2/3", 0.3359], ["Mg", "2d", "1/3", "2/3", 0.8396], ["V", "1b", 0, 0, 0.5], ["F", "3e", 0.5, 0, 0], ["F", "6i", 0.1708, 0.8292, 0.6731]], "relaxed_in": "r²SCAN+U (U = 1 eV on V)", "starting_structure": "a calculated one from the Alexandria database"}, "values": {"electron_mass_mₑ": 0.53, "electron_density_of_states_mass_mₑ": 0.33, "effective_density_of_conduction_states_at_300_K_per_cm3": 4.8e+18, "conduction_bottom_at": "Γ", "distance_to_the_next_conduction_band_of_its_spin_eV": 1.0, "distance_to_the_conduction_bottom_of_the_other_spin_eV": 0.18, "hole_mass_mₑ": 42, "hole_masses_by_direction_mₑ": {"in the ab plane": 29, "along c": "over 50"}, "hole_density_of_states_mass_mₑ": 36, "effective_density_of_valence_states_at_300_K_per_cm3": 5.4e+21, "valence_top_at": "L", "distance_to_the_next_valence_band_of_its_spin_eV": 0.0, "distance_to_the_valence_top_of_the_other_spin_eV": "over 3"}, "ground_state": {"method": "r²SCAN+U", "program": "dft", "energy_above_hull_meV_per_atom": 0, "magnetic_order": "ferromagnetic", "kind_of_order_is_decided_in_this_method": false}, "notes_on_the_results": {"notes": ["Holes, whose edge lies at L: 28.6 mₑ in the ab plane and 790 along c, with a harmonic mean of 42.1. Their density-of-states mass, that of one band with both spins which would hold as many carriers as all their valleys do, is 36.0 mₑ. Two bands of one spin meet at the edge, to within 5 meV. The other spin's edge lies about 4.88 eV lower.", "The remaining notes are on the crystal's structure and ground state.", "The magnetic order is undecided, since the lowest states are too close to rank with confidence.", "The gap depends on the order: in r²SCAN+U and on the same k-points, another state, with opposed spins and no net moment, has a gap that is 0.09 eV wider."], "on_the_method": {"known_error": "We have no test on magnets or on bands as narrow as its holes', whose masses depend strongly on the functional and the U, and whose real carriers often hop as small polarons."}}, "run_times": {"this_property": ["r²SCAN+U single point with band energies, 5 runs (15 atoms, 288 k-points, spin-polarised): from 13 s (bands at 38 k-points) to 53 s (bands at 320 k-points) on 16 vCPUs (Intel Xeon), summing to 2.5 min.", "BoltzTraP2, band interpolation and Boltzmann transport (15 atoms, 5 bands, 166 irreducible k-points): 6 s on 4 vCPUs (AMD EPYC).", "Together these used 41 vCPU-minutes."]}}